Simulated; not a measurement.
{"formula": "Cd2ZnTe3", "space_group": "Cc", "property": "point defect", "of": {"defect": "Zn vacancy"}, "method": {"name": "r²SCAN+rVV10 supercell at one k-point, searched from several starting structures in PBEsol, corrected for its size, and set against HSE06's band edges", "program": "VASP 6.6.1, with our DFT code for the band edges and the permittivity, and pydefect 0.10.1 for the correction", "known_error": "This sort of defect wasn't checked systematically, but donors' levels deeper than 0.1 eV were 0.4 eV from measured ones on average, and anion vacancies' 0.6 eV; formation energies were 0.5 eV off for Schottky and Frenkel pairs, nearly all in halides, and a like calculation of neutral oxygen vacancies was 0.8 eV off."}, "notes": ["Charges from +4 to −2 were calculated, in a supercell of 48 atoms whose images lie 11.9 Å apart. There, at one mean-value k-point, away from Γ, VASP relaxed 31 defect structures with PBEsol, and then, with r²SCAN+rVV10, the best at each charge that the defect held. A relaxation stops, often at its first step in the second functional, once it is predicted to gain under 4 meV more in the first or 8 meV in the second, and that gain is counted. One that runs out of steps may have up to 50 meV left. The size correction (after Kumagai and Oba) uses a static permittivity of 10.5 to 10.6 by axis.", "At a charge of 0 or above, the vacancy's holes can bond the anions around it in many ways. So further starting structures brought those anions together, or moved one towards the empty site. The most promising new structures, if any, were also relaxed in r²SCAN+rVV10, and count where it finds them clearly lower. A still lower one isn't ruled out.", "The remaining notes are on the crystal's structure and ground state.", "The gap in r²SCAN+rVV10 is typically 20 to 30% too narrow, by our tests.", "With spin–orbit coupling a gap in r²SCAN+rVV10 is usually too narrow, so it needn't be nearer the real one than the gap without."], "caution": "Some of these results are doubtful; see the notes after them.", "structure": {"cell": {"a": 7.791, "b": 13.542, "c": 7.771, "beta": 109.16}, "sites": [["Cd", "4a", 0, 0.0845, 0], ["Cd", "4a", 0.0022, 0.2542, 0.4994], ["Zn", "4a", 0.0006, 0.4203, 0.9987], ["Te", "4a", 0.1166, 0.4253, 0.3602], ["Te", "4a", 0.1208, 0.2601, 0.8823], ["Te", "4a", 0.1423, 0.0843, 0.3832]], "relaxed_in": "r²SCAN+rVV10", "starting_structure": "a calculated one from the Alexandria database"}, "values": {"host_band_gap_eV": 1.76, "stable_charges": [0, -2], "transition_levels": [{"charges": "0/-2", "above_valence_band_eV": 0.35, "below_conduction_band_eV": 1.41}], "formation_energy_with_fermi_level_at_valence_band_top_eV": {"+4": 2.75, "+3": 2.19, "+2": 2.02, "0": 1.86, "-2": 2.57}, "formation_energy_with_fermi_level_in_mid_gap_eV": 0.8, "growth_for_these_energies": {"favours_the_defect": "most", "chemical_potentials_from_elements_at_0_K_eV": {"Zn": -1.07}, "in_equilibrium_with": ["elemental Te", "solid ZnTe from the Materials Project"]}, "opposite_growth": {"chemical_potentials_from_elements_at_0_K_eV": {"Zn": -0.04}, "in_equilibrium_with": ["elemental Cd", "solid CdTe from the Materials Project", "solid ZnTe from the Materials Project"], "adds_to_formation_energy_eV": 1.03}}, "ground_state": {"method": "r²SCAN+rVV10", "program": "our DFT code", "energy_above_hull_meV_per_atom": 4, "magnetic_order": "none"}, "notes_on_the_results": {"notes": ["Aligned by the mean electrostatic potential, HSE06's valence-band top lies 0.23 eV below r²SCAN+rVV10's, and its conduction-band bottom 0.20 eV above r²SCAN+rVV10's, whose gap is 1.33 eV with the supercell's settings. These values leave out spin–orbit coupling, which narrows the ground state's gap by 0.26 eV. Unless it is said below, a deep level stays put while those edges move, so its depth changes by that edge's shift.", "The level (0/−2) takes more than one electron at once (negative U), and there the charge −1 lies 0.13 eV higher by a hydrogen-like estimate. No positive state was found to be stable in the gap (though the crossing (+2/0) lies only 0.08 eV inside the valence band).", "At a charge of −2, its 4 nearest Te (at first 2.64 Å away) move about 0.2 Å inwards. At a charge of 0, one Te atom nearby moves 1.0 Å towards the site, and then has 2 Cd at 2.88 Å and 1 Te at 2.90 Å.", "At a charge of +2 it or the atoms near it can rearrange, but the best such structure that was found misses being stable by 0.16 eV where it comes nearest: one Te atom nearby moves 3.1 Å, into the empty site, and then has 3 Te at 2.92 to 2.95 Å.", "These energies put the crystal 4 meV per atom above its competing phases of other formulas, which is within the functional's error, so it is taken as level with them, which narrows the chemical potentials' range or fixes them.", "With the Fermi level at the valence-band top, the formation energy is 2.95 eV at a charge of +1. By these runs that charge is never stable, and in a larger cell the defect may not keep it.", "With the Fermi level less than 0.48 eV below the conduction-band bottom its energy is below zero, so it would form until it had pushed the Fermi level back.", "The size correction reaches 2.0 eV, so the energy at a charge of +4 is less sure. Only the nearest neighbours are listed, so longer bonds may be left out."]}, "run_times": {"this_property": ["Our DFT code, r²SCAN single point, 2 runs (12 atoms): 16 s (3×3×3 k-mesh) and 49 s (108 k-points) on 4 vCPUs (AMD EPYC).", "Our DFT code, r²SCAN single point with band energies (12 atoms, 3×3×3 k-mesh, bands at 80 k-points): 20 s on 16 vCPUs (AMD EPYC).", "Our DFT code, r²SCAN single point with band energies, 2 runs (12 atoms): 19 s (3×3×3 k-mesh, bands at 5 k-points) and 30 s (60 k-points, bands at 4 k-points) on 4 vCPUs.", "Our DFT code, HSE06 single point (12 atoms, 36 k-points): 2.8 min on 16 vCPUs (AMD EPYC).", "Our DFT code, r²SCAN DFPT Γ-point phonons, permittivity and Born charges with their ground state (12 atoms, 4×4×4 k-mesh, 6×6×6 k-mesh for the density and further k-points of its own for the field's response): 3.5 min on 16 vCPUs (AMD EPYC).", "pydefect, finite-size charge corrections, 23 runs: 2 to 3 s each on 4 vCPUs (AMD EPYC), summing to 56 s.", "Its runs, timed or not, include those on the perfect crystal, and any on an element, but not those behind its hull of competing phases."]}}